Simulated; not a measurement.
{"formula": "Hf5Co4Ru", "space_group": "P4/mmm", "property": "orbital make-up of the electronic states", "method": {"name": "r²SCAN, with Löwdin's projections of the states", "program": "our DFT code", "known_error": "In our tests on 61 crystals, our DFT code and VASP agreed within 0.05 eV on a centre and 1 point on a share nine times in ten, but another choice of orbitals often changes a share by 10 to 60% of itself, and typically moves a centre by 0.1 eV, or by 0.3 for an early metal's d and 0.7 for a metal's p."}, "notes": ["Our DFT code projects the states on free atoms' orbitals, made orthogonal by Löwdin's method, and our own script averages over energy, so counts and shares are approximate.", "A shell's centre is the mean energy of the middle 80% of its filled states, over all its element's atoms, and its marks are the means around their 10% and 90% points. Its count includes its share of the bonds, so a formally empty shell has one too.", "Energies are from the Fermi level, and states are counted down to −12 eV, or −17 for Hf 5d. A shell may have gaps between its marks, so its centre is a mean and needn't be a level. Weight in a distant band can pull a mark far out, and the centre too.", "Densities of states are of both spins, and are converged to about 5%, except beside narrow peaks and in dips. Those at the Fermi level are averaged over about 0.1 eV, so beside a steep edge they take in its tail.", "The rest of the states lies in shells that aren't named, such as most elements' outer s, or in no orbital, as between the atoms. Most metals' empty p shells aren't projected on, so their neighbours' counts and shares take in part of that weight.", "These states are calculated without spin–orbit coupling, which would split Hf 5d.", "These calculations were built for searches that have targets. A number that is said to meet or count for no target, or not to be judged, is one that we don't rely on.", "The remaining notes are on the crystal's structure and ground state.", "r²SCAN puts the magnetic metals Cr, Fe and Co too low in energy beside many of their compounds, so one that has been made can seem unstable, most of all where that element is among its competing phases.", "r²SCAN can give a metal moments that are too large, or that the real one lacks, and can choose the wrong order."], "values": {"filled_shells": {"Hf 5d": {"electrons_per_atom": 3.1, "centre_eV": -2.68, "lower_mark_eV": -4.6, "upper_mark_eV": -0.8}, "Co 3d": {"electrons_per_atom": 7.8, "centre_eV": -2.51, "lower_mark_eV": -3.9, "upper_mark_eV": -1.4}, "Ru 4d": {"electrons_per_atom": 7.4, "centre_eV": -2.83, "lower_mark_eV": -4.4, "upper_mark_eV": -1.5}}, "states_at_the_fermi_level_per_eV_per_atom": 0.38, "mean_states_per_eV_per_atom_in_ranges_from_the_fermi_level": {"−1.5 to 0 eV": 0.64, "−0.3 to 0 eV": 0.4, "0 to 0.3 eV": 0.37, "0 to 1.5 eV": 0.79}, "shares_at_the_fermi_level_percent": {"Hf 5d": 57, "Co 3d": 16, "Ru 4d": 5, "the rest": 22}, "states_at_the_fermi_level_per_eV_per_atom_of_its_element": {"Hf 5d": 0.43, "Co 3d": 0.15, "Ru 4d": 0.18}}, "structure": {"cell": {"a": 3.183, "c": 15.916}, "sites": [["Hf", "1a", 0, 0, 0], ["Hf", "2g", 0, 0, 0.1988], ["Hf", "2g", 0, 0, 0.3972], ["Co", "2h", 0.5, 0.5, 0.0988], ["Co", "2h", 0.5, 0.5, 0.2982], ["Ru", "1d", 0.5, 0.5, 0.5]], "relaxed_in": "r²SCAN", "starting_structure": "a calculated one from the Alexandria database"}, "ground_state": {"method": "r²SCAN", "program": "our DFT code", "energy_above_hull_meV_per_atom": 8, "magnetic_order": "ferromagnetic"}, "repeats": [{"of": "the analysis of the shells", "report": ["Our own script projected VASP's r²SCAN states of our DFT code's structure on free atoms' orbitals, made orthogonal by Löwdin's method, so counts and shares are approximate.", "Against our DFT code on the same structure, VASP finds moments that differ by up to 2.92 μB.", "This run departs from the one that found the crystal's state: a moment differs by 2.91 μB. So one of the two isn't converged, or they are in different states. Both runs are VASP's, so its figures, which follow, aren't judged. Filled states per atom, of the shells that this analysis covers, with their centre, and in brackets their mean energies around the 10% and the 90% mark: Hf 5d, 3.1 electrons at −2.68 eV (−4.58 to −0.80); Co 3d, 7.8 electrons at −2.51 eV (−3.93 to −1.40); Ru 4d, 7.4 electrons at −2.82 eV (−4.39 to −1.51). Energies are from the Fermi level, and states are counted down to −12 eV, or −17 for Hf 5d. A shell may have gaps between its marks, and a little weight in a distant band can pull either one far out."]}, {"of": "the analysis of the Fermi level", "report": ["Our own script projected VASP's r²SCAN states of our DFT code's structure on free atoms' orbitals, made orthogonal by Löwdin's method, so counts and shares are approximate.", "Against our DFT code on the same structure, VASP finds moments that differ by up to 2.92 μB.", "This run departs from the one that found the crystal's state: a moment differs by 2.91 μB. So one of the two isn't converged, or they are in different states. Both runs are VASP's, so its figures, which follow, aren't judged. States at the Fermi level, per eV and per atom of each element: Hf 5d 0.420, Co 3d 0.146 and Ru 4d 0.170. So the states there are 57% Hf 5d, 16% Co 3d, 5% Ru 4d and 22% in other orbitals. All the states, of both spins, per eV and atom: 0.366 at the Fermi level. Below it they average 0.397 over 0.3 eV and 0.633 over 1.5 eV, and above it 0.365 and 0.778. Within 1.5 eV of the Fermi level, and averaged over about 0.1 eV, that density is highest (1.85) at the lower end of that range. It is lowest (0.36) at +0.10 eV."]}], "notes_on_the_results": {"notes": ["Within 1.5 eV of the Fermi level the density of states, per eV and atom and averaged over about 0.1 eV, is highest (1.86) at the lower end of that range. Within 1.5 eV of the Fermi level it is lowest (0.36) at +0.10 eV."]}, "run_times": {"this_property": ["Our DFT code, r²SCAN single point with density of states (10 atoms, 363 k-points, 2,205-point k-mesh for the density of states, spin-polarised): 48 s on 16 vCPUs (AMD EPYC)."]}}